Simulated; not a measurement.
{"formula": "Y4Pt", "space_group": "I-42d", "property": "magnetic ground state among collinear orders", "method": {"name": "r²SCAN", "program": "dft", "known_error": "On metals with no moment on V to Ni or in an f shell in our tests, it told rightly whether a magnet has a net moment or is an antiferromagnet in 4 of 7, gave moments to 7 of 18 that have no magnetic order, and made weak magnets' moments several times too large. Its competing phases and elements may have used any of our builds. Put on one zero, their energies agreed within 0.13 meV per atom in nine of ten, but about one magnetic run in fifty ended in another state."}, "notes": ["The moments are spins alone, and a site's is that within a sphere whose radius is about 0.4 of its atom's shortest bond.", "The values with spin–orbit coupling rest on a further run, with no atom moved and the spins started along c. All the others leave it out.", "The polarisation is averaged over about 0.1 eV."], "caution": "Some of these results are doubtful; see the notes after them.", "structure": {"cell": {"a": 8.689, "c": 8.12}, "sites": [["Y", "16e", 0.0139, 0.1968, 0.3357], ["Pt", "4a", 0, 0, 0]], "relaxed_in": "r²SCAN", "starting_structure": "a calculated one from the Alexandria database"}, "values": {"magnetic_order": "ferromagnetic", "kind_of_order_is_decided_in_this_method": false, "net_moment_μB_per_formula_unit": 1.23, "magnetisation_T": 0.094, "site_moments_μB": {"Y": 0.08}, "spin_polarisation_at_fermi_level_percent": 9, "with_spin_orbit": {"net_spin_moment_μB_per_formula_unit": 1.09}, "without_it_on_the_same_k_points": {"net_spin_moment_μB_per_formula_unit": 1.12}, "list_of_orders": [{"order": "parallel spins", "energy_meV_per_magnetic_atom": 0}, {"order": "no moments", "energy_meV_per_magnetic_atom": 17.4}]}, "ground_state": {"method": "r²SCAN", "program": "dft", "energy_above_hull_meV_per_atom": 82}, "notes_on_the_results": {"notes": ["By their coarse meshes of k-points, the list's energies can be several meV off.", "The magnetic order is undecided, since a rougher run with opposed spins, which are slight within the atomic spheres, ended near or below parallel spins and wasn't followed up. The values are for the lowest of the other states. DFT often gives a metal weak moments that the real one lacks, so this one's may not be real.", "No state is clearly lower than this one, of those found from eight collinear starts. The list's distances and energies, per Y, are from rougher runs with fewer k-points, on the structure relaxed from parallel spins. With the two compared states relaxed and with the full k-points, the best other state lies 17.2 meV per Y higher. Most of the moment lies outside the spheres of the atoms that count as magnetic, so these energies aren't couplings between those atoms' spins. One rougher run, whose opposed spins are slight within the atomic spheres, ended 2.7 meV per Y above parallel spins, and isn't counted among the other states. So parallel spins may lead by less or not at all."]}}